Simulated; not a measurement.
{"formula": "Bi2CuTaO6", "space_group": "P2_1/c", "property": "refractive index and optical absorption", "method": {"name": "r²SCAN by independent particles, moved to HSE06's gap, without excitons, local fields, phonons or spin–orbit coupling", "program": "dft", "known_error": "In our tests on 54 crystals with direct gaps over 1.2 eV, it missed the refractive index measured below the gap by 3% on average, while Abbe numbers were about a quarter too high, and absorption near the edge was often only half the measured."}, "notes": ["If p, d or f levels of Bi form a band edge, spin–orbit coupling mixes them, which can brighten a weak or forbidden transition, though not one that parity forbids, and can shrink the spread between polarisations.", "The onsets share the error of HSE06's gap. In our tests on 25 oxides of early transition metals to which it gave 2 to 4 eV, HSE06 missed the measured gap, mostly an edge of absorption, by 0.4 eV on average, and was usually too wide.", "Coordinates of k are in the reciprocal axes of the conventional cell.", "The remaining notes are on the crystal's structure and ground state.", "r²SCAN binds monovalent Cu in oxides too weakly against divalent Cu and the metal, by about 0.1 eV for each Cu atom in our test against measurement. So it makes Cu₂O unstable against CuO and Cu, though the real one is stable.", "r²SCAN puts Cu's and Ag's filled d levels too high, so such a compound's gap is typically 0.8 to 1.5 eV too narrow, and can close.", "With spin–orbit coupling a gap in r²SCAN is usually too narrow, so it needn't be nearer the real one than the gap without."], "caution": "Some of these results are doubtful; see the notes after them.", "values": {"refractive_index_at_long_wavelengths": 2.4, "electronic_permittivity": 5.78, "refractive_index_at_589_nm": 2.53, "refractive_index_at_589_nm_by_polarisation": {"at 27° from a": 2.49, "along b": 2.5, "at 55° from c": 2.6}, "birefringence_at_long_wavelengths": 0.084, "birefringence_at_589_nm": 0.102, "abbe_number": 14, "onset_of_direct_absorption_at_1_per_μm_eV": 3.06, "onset_above_band_gap_eV": 0.35, "onset_of_direct_absorption_at_10_per_μm_eV": 3.43, "direct_absorption_at_589_nm_per_μm": 0, "efficiency_of_an_ideal_solar_cell_0.5_μm_thick_by_direct_absorption_percent": 3.8}, "structure": {"cell": {"a": 5.682, "b": 4.985, "c": 11.246, "beta": 118.74}, "sites": [["Bi", "4e", 0.2028, 0.0378, 0.7065], ["Cu", "2a", 0, 0, 0], ["Ta", "2d", 0.5, 0, 0.5], ["O", "4e", 0.1705, 0.2186, 0.4544], ["O", "4e", 0.2628, 0.7295, 0.8471], ["O", "4e", 0.4222, 0.7114, 0.1306]], "relaxed_in": "r²SCAN", "starting_structure": "a calculated one from the Alexandria database"}, "ground_state": {"method": "r²SCAN", "program": "dft", "energy_above_hull_meV_per_atom": 101, "magnetic_order": "none"}, "notes_on_the_results": {"notes": ["Every transition is moved up by 1.03 eV, which makes the least direct gap 2.93 eV, as in HSE06. The band gap in HSE06 is 2.71 eV, and without phonons nothing is absorbed between the two.", "The transition across r²SCAN's least direct gap, at the zone-boundary point k = (0.5, 0, 0), is weak: its Kane energy 2|p|²/m is 0.29 eV, as a mean over polarisations. That is summed over the 2 transitions within about 0.03 eV of the lowest. The first transition at that point whose mean Kane energy is 1 eV or more lies 1.82 eV higher.", "Some polarisation reaches 1 per μm at 2.97 eV, and at 3.21 eV all of them do, a spread of 0.24 eV. The first polarisation lies nearly perpendicular to the ab plane and the last at 7° from a, 88° apart.", "Up to 10 eV, the mean ε₂, smoothed by 0.1 eV, has peaks of 5.5 at 4.6 eV, 7.4 at 5.5 eV and 8.2 at 7.2 eV.", "Sunlight (AM1.5G) offers 3.9 mA/cm² above the band gap of 2.71 eV, of which a film 500 nm thick on a mirror, with no reflection at its front, absorbs 1.7 by direct transitions. With only the radiative loss of a perfect absorber with that gap, a film's efficiency would be 3.8%.", "Spin–orbit coupling, which is left out, narrows the least direct gap by 0.62 eV, and may move the onsets by as much. The Abbe number would be lower, with the edge so near to blue light. A solar cell's efficiency could be far from this one."]}, "run_times": {"this_property": ["HSE06 single point with band energies (20 atoms, 32 k-points, bands at 5 k-points): 26 s on 16 vCPUs (AMD EPYC).", "r²SCAN single point with independent-particle optics (20 atoms, 60 k-points, 30-point k-mesh for the optics, 168 bands, k·p interpolation between the k-points): 76 s on 4 vCPUs (AMD EPYC).", "r²SCAN single point with independent-particle optics (20 atoms, 60 k-points, 1 k-point for the optics, 39 empty bands): 30 s on 4 vCPUs (AMD EPYC).", "Together these used 14 vCPU-minutes."]}}